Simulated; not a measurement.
{"formula": "HfS3", "space_group": "P2_1/m", "property": "surface energy and band edges", "of": {"face": "(0 0 1)", "termination": "2 S, with Hf at 1.55 Å beneath it as cut"}, "method": {"name": "r²SCAN+rVV10 on a slab, with HSE06 for the band edges that are marked so", "program": "dft", "known_error": "In our tests on ten faces, ionisation energies were on average 0.4 eV off in HSE06 and 0.8 in r²SCAN, and up to 1.1 and 1.7 too low (MgO), and seven faces' affinities 0.3 and 0.4 eV off on average, and up to 0.9 and 1.2; the surface energy is untested."}, "notes": ["Layers, chains or molecules can stay where the learned potential left them, with forces under the limit, so the outer atoms' moves are unsure.", "The cut breaks no bond between nearest neighbours.", "The slab is bare and stoichiometric. A learned potential (PET-OMat) chose its cut and starting positions, from which r²SCAN+rVV10 relaxed it, with its middle held. A reconstruction may have been missed.", "The values leave out spin–orbit coupling.", "The remaining notes are on the crystal's structure and ground state.", "The gap in r²SCAN+rVV10 is typically 20 to 30% too narrow, by our tests."], "structure": {"cell": {"a": 5.104, "b": 3.596, "c": 8.987, "beta": 97.43}, "sites": [["Hf", "2e", 0.2149, 0.25, 0.3453], ["S", "2e", 0.0302, 0.25, 0.8277], ["S", "2e", 0.6233, 0.25, 0.8301], ["S", "2e", 0.7377, 0.25, 0.4466]], "relaxed_in": "r²SCAN+rVV10", "starting_structure": "a calculated one from the Materials Project", "slab": {"atoms": 24, "thickness_A": 26.7, "surface_cell": {"a": 3.6, "b": 5.1, "gamma": 90.0}}}, "values": {"surface_energy_J_per_m2": 0.17, "cleavage_energy_meV_per_A2": 21.4, "ionisation_energy_eV": 6.23, "electron_affinity_eV": 4.8, "ionisation_energy_hse06_eV": 6.56, "electron_affinity_hse06_eV": 4.59, "gap_at_face_eV": 1.42, "tensile_surface_stress_averaged_over_directions_N_per_m": 0.0, "outer_atoms_move_out_from_slab_middle_A": {"S": 0.0}}, "ground_state": {"method": "r²SCAN+rVV10", "program": "dft", "energy_above_hull_meV_per_atom": 0, "magnetic_order": "none"}, "run_times": {"this_property": ["The learned potential PET-OMat, first guess at the structure, which DFT may not use (8 atoms): 11 s on 4 vCPUs (AMD EPYC).", "The learned potential PET-OMat, screening and relaxations of candidate slabs, 3 runs (at most 128 atoms): from 41 s (1 face) to 1.9 min (13 faces) on 16 vCPUs (Intel Xeon), summing to 3.8 min.", "r²SCAN+rVV10 relaxation in a fixed cell, 8 runs (cell with vacuum): from 19 s (24 atoms, 20 k-points, 2 steps) to 3.2 min (40 atoms, 10 k-points, 5 steps) on 16 vCPUs, summing to 10 min.", "r²SCAN+rVV10 single point, 9 runs: from 9 s (8 atoms, 72 k-points) to 2.8 min (24 atoms, 12 k-points, cell with vacuum) on 4 vCPUs, summing to 9.2 min.", "r²SCAN+rVV10 single point, 6 runs (cell with vacuum): from 13 s (24 atoms, 24 k-points) to 50 s (40 atoms, 18 k-points) on 16 vCPUs, summing to 3.0 min.", "r²SCAN+rVV10 single point with band energies, 4 runs (cell with vacuum): from 21 s (24 atoms, 24 k-points, bands at 37 k-points) to 2.2 min (40 atoms, 18 k-points, bands at 23 k-points) on 16 vCPUs, summing to 5.4 min.", "r²SCAN+rVV10 single point with band energies, 2 runs (8 atoms, bands at 1 k-point): 13 s (96 k-points) and 34 s (50 k-points) on 4 vCPUs (Intel Xeon).", "HSE06 single point with band energies (8 atoms, 96 k-points, bands at 4 k-points): 1.8 min on 16 vCPUs (AMD EPYC).", "HSE06 single point, 4 runs (cell with vacuum): from 41 s (16 atoms, 12 k-points) to 9.9 min (24 atoms, 8 k-points) on 16 vCPUs, summing to 20 min.", "Together these used 12 vCPU-hours.", "These runs were for 4 cuts of its faces together."]}}